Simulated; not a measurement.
{"formula": "AgGaSnSe4", "space_group": "I-4", "property": "electric field gradients and quadrupole couplings", "method": {"name": "r²SCAN+rVV10", "program": "dft", "known_error": "In our tests on 74 crystals, 83 quadrupole couplings of various elements lay typically 10% from the measured ones, and within 25% four times in five, though small ones can be far off."}, "notes": ["The gradients are for atoms at rest. Vzz is the tensor's principal value of largest size. A coupling is the size of eQVzz/h, for the isotope's tabulated quadrupole moment Q (Stone, IAEA, INDC(NDS)-0833, 2021).", "Spin–orbit coupling is left out, which can move the gradients at and beside Sn. In our tests it moved some heavy elements' by next to nothing, and Bi's in Bi₂Se₃ by over half.", "The remaining notes are on the crystal's structure and ground state.", "r²SCAN+rVV10 puts Cu's and Ag's filled d levels too high, so such a compound's gap is typically 0.6 to 1.1 eV too narrow, and can close."], "caution": "Some of these results are doubtful; see the notes after them.", "structure": {"cell": {"a": 5.834, "c": 10.883}, "sites": [["Ag", "2a", 0, 0, 0], ["Ga", "2b", 0, 0, 0.5], ["Sn", "2c", 0, 0.5, 0.25], ["Se", "8g", 0.2153, 0.2519, 0.6329]], "relaxed_in": "r²SCAN+rVV10", "starting_structure": "a calculated one from the Materials Project"}, "values": {"sites": {"Ag": {"Vzz_1e21_V_per_m2": 2.53, "asymmetry": 0.0}, "Ga": {"Vzz_1e21_V_per_m2": -0.78, "asymmetry": 0.0, "Vzz_axis": "along c", "isotope": "69Ga", "quadrupole_coupling_size_MHz": 3.24, "highest_NQR_line_MHz": 1.62}, "Sn": {"Vzz_1e21_V_per_m2": 2.56, "asymmetry": 0.0}, "Se": {"Vzz_1e21_V_per_m2": -25.3, "asymmetry": 0.95}}}, "ground_state": {"method": "r²SCAN+rVV10", "program": "dft", "energy_above_hull_meV_per_atom": 10, "magnetic_order": "none"}, "notes_on_the_results": {"notes": ["By Löwdin's projections, Ga's p orbital along the axis of Vzz holds 0.59 electrons, and the two across it 0.59 each on average. These counts move charge from anions to cations, so they compare only between sites with like neighbours, and to about 0.03 electron. In our tests an imbalance of under 0.2 electron followed the gradient poorly.", "Where the asymmetry is near 1, Vzz's sign and axis say little."]}, "run_times": {"this_property": ["r²SCAN+rVV10 single point with electric field gradients (7 atoms, 200 k-points): 24 s on 4 vCPUs (AMD EPYC).", "r²SCAN+rVV10 single point (7 atoms, 200 k-points): 26 s on 4 vCPUs (AMD EPYC).", "Together these used 3.3 vCPU-minutes."]}}